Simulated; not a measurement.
{"series": "Pb on Zn in ZnO", "what_changes": "the dopant's concentration, and with it the shape of its ordered array", "about": "These values are gathered from the members' own records, and the series may have further members that aren't given here. A pair of members is compared in the methods that have both. The methods disagree on it if two put it in opposite orders, each by more than any stated margin, and it's otherwise too close to tell if one is within that margin. Signs are counted likewise. A percentage is null where the mean size is within the margin. Agreement between methods doesn't show that they're right.", "quantities": [{"quantity": "free electrons for each dopant, with holes negative", "methods_and_checks": ["Plane-wave PAW calculations in VASP 6.6.1 (our patched build) of ordered supercells with the undoped lattice, on r²SCAN's structures (with rVV10 in a layered host), with no spin–orbit coupling. Our own script unfolds their bands onto the host's."], "members": [{"member": "1.39% of the Zn sites (5.9×10²⁰ cm⁻³)", "note": "In r²SCAN and LAK a band edge isn't well defined. In TASK other states lie between the host's edges, so the cell's own gap is narrower.", "r²SCAN": 0.0, "TASK": 0.0, "LAK": 0.0}, {"member": "2.78% of the Zn sites (1.2×10²¹ cm⁻³)", "note": "In HSE06, r²SCAN, TASK and LAK a band edge isn't well defined.", "HSE06": 0.0, "r²SCAN": 0.0, "TASK": 0.0, "LAK": 0.0}, {"member": "6.25% of the Zn sites (2.6×10²¹ cm⁻³)", "note": "In HSE06, r²SCAN, TASK and LAK a band edge isn't well defined.", "HSE06": 0.0, "r²SCAN": 0.0, "TASK": 0.0, "LAK": 0.0}], "agreement": {"margin": 0.15, "all methods": {"on_each_member's_sign": {"agree": 0, "disagree": 0, "too_close_to_tell": 3}, "on_each_pair's_order": {"agree": 0, "disagree": 0, "too_close_to_tell": 3}}, "TASK against r²SCAN": {"on_each_member's_sign": {"agree": 0, "disagree": 0, "too_close_to_tell": 3}, "on_each_pair's_order": {"agree": 0, "disagree": 0, "too_close_to_tell": 3}, "mean_difference": 0.0, "mean_absolute_difference_as_percent_of_the_mean_size": null, "mean_absolute_difference_in_changes_between_members_as_percent_of_their_mean_size": null}, "LAK against r²SCAN": {"on_each_member's_sign": {"agree": 0, "disagree": 0, "too_close_to_tell": 3}, "on_each_pair's_order": {"agree": 0, "disagree": 0, "too_close_to_tell": 3}, "mean_difference": 0.0, "mean_absolute_difference_as_percent_of_the_mean_size": null, "mean_absolute_difference_in_changes_between_members_as_percent_of_their_mean_size": null}, "HSE06 against r²SCAN": {"on_each_member's_sign": {"agree": 0, "disagree": 0, "too_close_to_tell": 2}, "on_each_pair's_order": {"agree": 0, "disagree": 0, "too_close_to_tell": 1}, "mean_difference": 0.0, "mean_absolute_difference_as_percent_of_the_mean_size": null, "mean_absolute_difference_in_changes_between_members_as_percent_of_their_mean_size": null}}}, {"quantity": "the gap between the cell's own filled and empty bands, at the undoped lattice, in eV", "methods_and_checks": ["Plane-wave PAW calculations in VASP 6.6.1 (our patched build) of ordered supercells with the undoped lattice, on r²SCAN's structures (with rVV10 in a layered host), with no spin–orbit coupling. Our own script unfolds their bands onto the host's. It's over the k-points that were run, and counts the dopant's own bands. It's negative where they overlap, and isn't given where the carriers are clearly free or a band is partly filled."], "members": [{"member": "1.39% of the Zn sites (5.9×10²⁰ cm⁻³)", "note": "In r²SCAN and LAK a band edge isn't well defined. In TASK other states lie between the host's edges, so the cell's own gap is narrower.", "r²SCAN": 0.945, "TASK": 1.664, "LAK": 1.131}, {"member": "2.78% of the Zn sites (1.2×10²¹ cm⁻³)", "note": "In HSE06, r²SCAN, TASK and LAK a band edge isn't well defined.", "HSE06": 1.938, "r²SCAN": 1.171, "TASK": 1.853, "LAK": 1.35}, {"member": "6.25% of the Zn sites (2.6×10²¹ cm⁻³)", "note": "In HSE06, r²SCAN, TASK and LAK a band edge isn't well defined.", "HSE06": 2.199, "r²SCAN": 1.415, "TASK": 2.111, "LAK": 1.611}], "agreement": {"margin": 0.01, "all methods": {"on_each_member's_sign": {"agree": 3, "disagree": 0}, "on_each_pair's_order": {"agree": 3, "disagree": 0}}, "TASK against r²SCAN": {"on_each_member's_sign": {"agree": 3, "disagree": 0}, "on_each_pair's_order": {"agree": 3, "disagree": 0}, "mean_difference": 0.699, "mean_absolute_difference_as_percent_of_the_mean_size": 59.4, "mean_absolute_difference_in_changes_between_members_as_percent_of_their_mean_size": 7.9}, "LAK against r²SCAN": {"on_each_member's_sign": {"agree": 3, "disagree": 0}, "on_each_pair's_order": {"agree": 3, "disagree": 0}, "mean_difference": 0.187, "mean_absolute_difference_as_percent_of_the_mean_size": 15.9, "mean_absolute_difference_in_changes_between_members_as_percent_of_their_mean_size": 3.6}, "HSE06 against r²SCAN": {"on_each_member's_sign": {"agree": 2, "disagree": 0}, "on_each_pair's_order": {"agree": 1, "disagree": 0}, "mean_difference": 0.775, "mean_absolute_difference_as_percent_of_the_mean_size": 60.0, "mean_absolute_difference_in_changes_between_members_as_percent_of_their_mean_size": 7.0}}}, {"quantity": "the lattice's mean linear strain over the dopants' density, in Å³", "methods_and_checks": ["r²SCAN in VASP 6.6.1 (our patched build): the stress of an ordered supercell, relaxed at the undoped lattice, over the host's stiffness. Against measured lattices, for 17 dopants in Si, Ge, diamond, GaAs, GaSb and two oxides, the median error in the strain over the dopants' density was 0.25 Å³, or 9%, with every sign right, which passed our check. In those oxides, Nb's in SrTiO₃ was 1% too large, and Sn's in In₂O₃ 37% too small. It has no layered host."], "members": [{"member": "1.39% of the Zn sites (5.9×10²⁰ cm⁻³)", "note": "In r²SCAN and LAK a band edge isn't well defined. In TASK other states lie between the host's edges, so the cell's own gap is narrower.", "r²SCAN": 4.44}, {"member": "2.78% of the Zn sites (1.2×10²¹ cm⁻³)", "note": "In HSE06, r²SCAN, TASK and LAK a band edge isn't well defined.", "r²SCAN": 4.37}, {"member": "6.25% of the Zn sites (2.6×10²¹ cm⁻³)", "note": "In HSE06, r²SCAN, TASK and LAK a band edge isn't well defined.", "r²SCAN": 4.31}]}]}